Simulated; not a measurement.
{"formula": "Pr2NiGa12", "space_group": "P4/nbm", "property": "vacancy", "of": {"defect": "Ni vacancy", "charge": 0}, "method": {"name": "r²SCAN supercell, relaxed in a fixed cell", "program": "our DFT code", "known_error": "In 25 pure metals the vacancy's energy was 0.3 eV from the measured one on average and up to 1.1 eV off; no alloy or metallic compound was checked, and of magnetic compounds only two oxides, whose O vacancies were 0.3 and 0.9 eV too high."}, "notes": ["It is in a supercell of 60 atoms that repeats every 8.5 Å.", "The 4f electrons of Pr are held in the core, so their moments are left out, and their number can't change beside a vacancy.", "In the compound the chemical potential of Ni is at most its element's, and wherever it is lower, the vacancy costs less by as much.", "The remaining notes are on the crystal's structure and ground state.", "Pr is calculated as trivalent, with its 4f electrons held in the core, so their moment and levels are left out. Its PAW file is pslibrary's, regenerated with an added f projector that was set by agreement with VASP."], "values": {"formation_energy_with_its_atom_put_in_its_element_eV": 1.74, "the_same_with_no_atom_moved_eV": 1.85, "element_as": "ferromagnetic fcc Ni (space group Fm-3m)", "change_of_net_moment_without_4f_moments_muB": 0.0}, "structure": {"origin_choice": 2, "cell": {"a": 6.031, "c": 15.35}, "sites": [["Pr", "4h", 0.75, 0.25, 0.2433], ["Ni", "2c", 0.75, 0.25, 0], ["Ga", "4g", 0.25, 0.25, 0.1815], ["Ga", "4g", 0.25, 0.25, 0.3413], ["Ga", "8m", 0.0003, 0.9997, 0.0829], ["Ga", "8m", 0.0738, 0.9262, 0.5709]], "relaxed_in": "r²SCAN", "starting_structure": "a calculated one from the Materials Project"}, "ground_state": {"method": "r²SCAN", "program": "our DFT code", "energy_above_hull_meV_per_atom": 0, "magnetic_order_without_4f_moments": "none"}, "notes_on_the_results": {"notes": ["Relaxing moves the nearest atoms: 8 Ga by 0.05 Å inwards on average.", "A learned potential (PET-OMat) gave DFT its first guess, and found no other low minimum by pushing the atoms around this vacancy."]}, "run_times": {"this_property": ["The learned potential PET-OMat, relaxations of a supercell with a vacancy (59 atoms, 1 defect position): 35 s on 16 vCPUs (Intel Xeon).", "Our DFT code, r²SCAN relaxation in a fixed cell, 2 runs (18 k-points): 2.1 min (59 atoms, 4 steps) and 2.2 min (60 atoms, 5 steps) on 16 vCPUs (Intel Xeon).", "Our DFT code, r²SCAN single point, 3 runs (59 atoms): from 50 s (18 k-points, spin-polarised) to 4.7 min (128 k-points) on 16 vCPUs (Intel Xeon), summing to 6.5 min.", "Our DFT code, r²SCAN single point, 3 runs: from 27 s (30 atoms, 36 k-points) to 82 s (30 atoms, 256 k-points) on 4 vCPUs, summing to 2.8 min.", "Together these used 3.2 vCPU-hours.", "Its runs, timed or not, include those on the perfect crystal, but not any shared ones behind its element's energy."]}}